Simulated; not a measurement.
{"formula": "Hf2RhCu3", "space_group": "P4mm", "property": "electric field gradients and quadrupole couplings", "method": {"name": "r²SCAN", "program": "dft", "known_error": "In our tests on 74 crystals, 83 quadrupole couplings of various elements lay typically 10% from the measured ones, and within 25% four times in five, though small ones can be far off."}, "notes": ["The gradients are for atoms at rest. Vzz is the tensor's principal value of largest size. A coupling is the size of eQVzz/h, for the isotope's tabulated quadrupole moment Q (Stone, IAEA, INDC(NDS)-0833, 2021). A site's number counts its element's sites in the structure's order.", "Spin–orbit coupling is left out, which can move the gradients at and beside Hf. In our tests it moved some heavy elements' by next to nothing, and Bi's in Bi₂Se₃ by over half."], "caution": "Some of these results are doubtful; see the notes after them.", "values": {"sites": {"Hf1": {"Vzz_1e21_V_per_m2": -1.65, "asymmetry": 0.0, "isotope": "177Hf", "quadrupole_coupling_size_MHz": 134, "highest_NQR_line_MHz": 28.8}, "Hf2": {"Vzz_1e21_V_per_m2": 7.35, "asymmetry": 0.0, "isotope": "177Hf", "quadrupole_coupling_size_MHz": 599, "highest_NQR_line_MHz": 128}, "Rh": {"Vzz_1e21_V_per_m2": -9.47, "asymmetry": 0.0}, "Cu1": {"Vzz_1e21_V_per_m2": 0.11, "asymmetry": 0.0, "Vzz_axis": "along c (along its bonds to Hf and Rh)", "isotope": "63Cu", "quadrupole_coupling_size_MHz": 0.574, "highest_NQR_line_MHz": 0.287}, "Cu2": {"Vzz_1e21_V_per_m2": -2.25, "asymmetry": 0.0, "Vzz_axis": "along c (along its bonds to Cu and Hf)", "isotope": "63Cu", "quadrupole_coupling_size_MHz": 12.0, "highest_NQR_line_MHz": 6.0}, "Cu3": {"Vzz_1e21_V_per_m2": 0.35, "asymmetry": 0.0, "Vzz_axis": "along c (along its bonds to Cu and Hf)", "isotope": "63Cu", "quadrupole_coupling_size_MHz": 1.87, "highest_NQR_line_MHz": 0.934}}}, "structure": {"cell": {"a": 3.323, "c": 8.265}, "sites": [["Hf", "1a", 0, 0, 0], ["Hf", "1b", 0.5, 0.5, 0.4973], ["Rh", "1a", 0, 0, 0.333], ["Cu", "1a", 0, 0, 0.6787], ["Cu", "1b", 0.5, 0.5, 0.1615], ["Cu", "1b", 0.5, 0.5, 0.8283]], "relaxed_in": "r²SCAN", "starting_structure": "a calculated one from the Open Quantum Materials Database"}, "ground_state": {"method": "r²SCAN", "program": "dft", "energy_above_hull_meV_per_atom": 62, "magnetic_order": "none"}, "notes_on_the_results": {"notes": ["At Cu3, a coarser mesh of k-points changes the gradient by 13%.", "By Löwdin's projections, Cu1's d orbitals hold 9.67 electrons, and dxy + dx²−y² − (dxz + dyz)/2 − dz² is +0.04, with z along the axis of Vzz; Cu2's d orbitals hold 9.64 electrons, and dxy + dx²−y² − (dxz + dyz)/2 − dz² is +0.01, with z along the axis of Vzz; Cu3's d orbitals hold 9.66 electrons, and dxy + dx²−y² − (dxz + dyz)/2 − dz² is +0.03, with z along the axis of Vzz. These counts move charge from anions to cations, so they compare only between sites with like neighbours, and to about 0.03 electron. A positive imbalance makes Vzz more positive, but uneven p orbitals, which aren't counted, often outweigh it.", "At Hf1, Hf2 and Rh, a coarser mesh of k-points may change the gradient by up to a quarter, or by 0.04 × 10²¹ V/m² where it is small."]}, "run_times": {"this_property": ["r²SCAN single point with electric field gradients (6 atoms, 4,332 k-points): 36 s on 16 vCPUs (AMD EPYC).", "r²SCAN single point with electric field gradients (6 atoms, 1,960 k-points): 57 s on 4 vCPUs (AMD EPYC).", "r²SCAN single point (6 atoms, 968 k-points): 40 s on 4 vCPUs (AMD EPYC).", "Together these used 16 vCPU-minutes."]}}